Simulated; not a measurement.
{"step": "TaCp(CO)3* → TaCp(CO)2* + CO*", "abbreviations": {"Cp": "cyclopentadienyl, C5H5"}, "face": "Al₃Ta(110)", "about": "Part of a network of reactions for the thermal atomic layer deposition of Al3Ta on itself. The slab was cut from the crystal at rev-vdW-DF2's lattice (a = 3.846, c = 8.550 Å), and is 8.1 Å thick, with its lowest 57% of atoms held and Al outermost. In rev-vdW-DF2 it had the lowest surface energy of 23 endings of 9 low-index faces that aren't polar, each in its smallest cell, at chemical potentials midway between those of the film's equilibria with its two neighbouring solids. In rev-vdW-DF2's tests of this slab with Cl, CO and an adatom, a finer k-mesh than the energies' moved an energy of adsorption by up to 0.01 eV (0.7%), a wider cell (where the site was the same) by 0.01 eV (0.6%), and more held layers by 0.04 eV (2.3%), where the percentages are of those energies' mean size.", "method": "Plane-wave PAW DFT in our DFT code. rev-vdW-DF2 made the structures and vibrations, from starts that learned potentials proposed, and r²SCAN+rVV10, optB88-vdW and RPBE are single points on those structures. optB88-vdW is close kin to rev-vdW-DF2, so their agreement shows little, and RPBE has no dispersion, so it binds large fragments too weakly. A star marks what is adsorbed. Each fragment is alone in its cell on a clean face, where a film that grows is crowded and rough. Energies are electronic, with no zero-point energy unless they say so. The slab is Al88Ta24, with its lowest 64 atoms held, in a cell of 1.86 nm² by 27.5 Å, with a dipole correction. Its k-mesh is 2×2 shifted for structures and 3×3 shifted for energies, which are extrapolated from a Gaussian smearing of 0.2 eV. Each energy had a search for lower electronic states. rev-vdW-DF2's also tested for a magnet, and the other methods have spin only where it found one. Wavenumbers are with the slab held still, so by the reduced mass the stretch of a bond to one of its atoms is too low, by up to about half where that atom is much the lighter. Reactants and products are each at their lowest found, and apart, from runs that aren't among those timed here. Atoms count as bonded within 1.22 times the sum of their covalent radii plus 0.1 Å, and hollows of different stacking aren't told apart.", "search": "The learned potential PET-MAD began 18 scans and 40 guesses with the bonds half made, and refined the lowest, which it also tried at 24 other places. Another learned potential climbed from 32 copies of the lowest tops. DFT tried 4 of the lowest paths, and a lower one may exist. Moves between sites and conformers are taken to be faster than the step. One calculator jumped between all these structures, which is the likely cause of any warning on its trajectory's energy.", "known_errors": ["Against 15 barriers of small molecules on Ru, Rh, Ir and NiAl, derived from measurements (three are those of functionals that match molecular beams, one of them RPBE), the mean absolute error was 0.41 eV (46% of the mean size) in rev-vdW-DF2, 0.50 (55%) in r²SCAN+rVV10, 0.35 (39%) in optB88-vdW and 0.16 (18%) in RPBE. On average rev-vdW-DF2 put the 7 from the gas 0.56 eV (77%) too low, the 5 splittings on the surface 0.29 eV (31%) too low and the 3 recombinations 0.28 eV (22%) too high. In rev-vdW-DF2, 29 differences between them of over 0.2 eV (0.87 on average) were 58% off, and 86% had the right sign. So rev-vdW-DF2 missed our pass mark (0.2 eV and 25%, with differences under 50% off and 85% right in sign). RPBE met it. Trends between faces are barely tested. No measured case had a halogen, a precursor or a large ligand, or was on Mo or a silicide.", "In all 26 whole reactions that were checked against tabulated enthalpies (of metal halides, carbonyls and RuO₄), all four methods put the way from the gaseous precursor to the film too far uphill, by a mean 1.6 to 1.9 eV a molecule (47% to 57% of the mean size). Their spread doesn't show this error, and how it's shared among the steps is unknown.", "A random 162 steps were searched again on PET-MAD alone, about three times as hard and from another seed. In rev-vdW-DF2 its top was over 0.1 eV lower (about 14% of a typical barrier) in 24, and that much higher in 11. Only 10 of the lower ones were converged saddles that lead to the products, and those were at most 0.5 eV lower.", "As a test of the program alone, VASP made r²SCAN+rVV10 single points on the same structures for 1099 steps of smaller fragments without spin. Its barriers differed from our DFT code's by a mean 0.004 eV (0.6% of their mean size), and by at most 0.03."], "outcome": "The top is a saddle that was converged on DFT's forces, with a negative curvature along its mode. DFT relaxations from its two sides gave the structures before and after it. Those could stop at 0.05 eV/Å, so either may be a shelf and no true minimum.", "top_above_the_reactants_eV": {"rev-vdW-DF2": 1.15, "r²SCAN+rVV10": 1.31, "optB88-vdW": 1.18, "RPBE": 0.95, "range": "0.36 eV, 31% of their mean size (0.16 eV without RPBE)"}, "reaction_energy_eV": {"rev-vdW-DF2": -0.15, "r²SCAN+rVV10": -0.13, "optB88-vdW": -0.07, "RPBE": -0.27, "range": "0.20 eV, 129% of their mean size (0.08 eV without RPBE)", "signs": "agree"}, "rates": {"about": "By transition-state theory, at kT/h over the highest in free energy of the top and the two sides, with no tunnelling, diffusion or count of equivalent paths. Where two fragments meet, a constant is per site, and is to be multiplied by both coverages. The adsorbate's atoms vibrate harmonically on a rigid slab, with imaginary modes and those under 50 cm⁻¹ raised to that, which understates the entropy of what is loosely bound.", "°C": [200, 300, 400], "forward": {"rev-vdW-DF2_zero_point_change_to_the_top_eV": -0.03, "rev-vdW-DF2_prefactor_over_the_top_at_300_°C_per_s": "1.3e+13", "log10_rate_constant_per_s": {"rev-vdW-DF2": [1.1, 3.2, 4.7], "r²SCAN+rVV10": [-0.6, 1.9, 3.6], "optB88-vdW": [0.8, 3.0, 4.6], "RPBE": [3.3, 5.0, 6.3], "range": [3.9, 3.1, 2.7], "range_without_RPBE": [1.7, 1.3, 1.1]}}, "backward": {"rev-vdW-DF2_zero_point_change_to_the_top_eV": -0.04, "rev-vdW-DF2_prefactor_over_the_top_at_300_°C_per_s": "2.5e+13", "log10_rate_constant_per_s": {"rev-vdW-DF2": [-0.1, 2.3, 4.0], "r²SCAN+rVV10": [-1.5, 1.2, 3.0], "optB88-vdW": [0.5, 2.8, 4.4], "RPBE": [0.8, 3.1, 4.7], "range": [2.3, 1.9, 1.7], "range_without_RPBE": [2.0, 1.6, 1.4]}}}, "in_rev-vdW-DF2": {"apart": {"TaCp(CO)3*": "Ta to 2 Al and 1 Ta; C to 1 Al; C to 2 Al and 1 Ta; O to 2 Al", "TaCp(CO)2*": "Ta to 2 Al and 1 Ta; C to 2 Al (×2); O to 1 Al (×2)", "CO*": "C to 1 Ta"}, "along_the_path": {"before": {"eV_against_the_top_on_the_structures_mesh": -0.2, "parting_Ta1–C16_Å": 2.07, "bonded": "Ta to 2 Al and 1 Ta; C to 1 Al (×2); O to 1 Al"}, "top": {"eV_against_the_top_on_the_structures_mesh": 0.0, "parting_Ta1–C16_Å": 2.27, "bonded": "Ta to 3 Al and 1 Ta; C to 2 Al; O to 1 Al; C to 1 Al"}, "after": {"eV_against_the_top_on_the_structures_mesh": -0.8, "parting_Ta1–C16_Å": 3.78, "bonded": "Ta to 2 Al and 1 Ta; C to 2 Al (×2); O to 1 Al (×2); C to 1 Al"}}, "at_the_top": {"bonds_to_the_slab_Å": {"Ta1–Al(s)": [2.86, 3.05, 3.32], "Ta1–Ta(s)": [3.35], "C12–Al(s)": [2.08, 2.39], "O13–Al(s)": [1.96], "C16–Al(s)": [2.2]}, "own_bonds_Å": {"Ta1–C2": 2.42, "Ta1–C4": 2.46, "C2–C4": 1.42, "Ta1–C6": 2.49, "C4–C6": 1.43, "Ta1–C8": 2.44, "C6–C8": 1.42, "Ta1–C10": 2.4, "C2–C10": 1.43, "C8–C10": 1.42, "Ta1–C12": 2.16, "C12–O13": 1.28, "Ta1–C14": 2.02, "C14–O15": 1.18, "Ta1–C16": 2.27, "C16–O17": 1.19}, "bader_charge_e": -1.81, "bader_charges_e": {"Ta1": 1.48, "C2": -0.12, "C4": -0.12, "C6": -0.17, "C8": -0.14, "C10": -0.13, "C12": -0.25, "O13": -1.27, "C14": 0.59, "O15": -1.14, "C16": 0.2, "O17": -1.09}, "work_function_eV": {"clean": 4.01, "with_it": 4.05}, "d_band_centre_of_the_bonded_atoms_when_clean_eV": 0.47, "largest_move_of_a_slab_atom_Å": 0.21, "wavenumbers_cm-1": "118i 39 42 48 59 68 73 104 115 158 177 198 269 283 287 298 311 347 360 377 423 469 501 518 585 596 797 821 823 828 831 895 903 996 1003 1043 1059 1115 1245 1312 1346 1359 1416 1420 1674 1842 3101 3134 3138 3146 3156", "structure_Å": "Ta1 0.00 0.00 1.97; C2 -0.74 -0.47 4.22; H3 -1.50 0.18 4.66; C4 -1.00 -1.66 3.49; H5 -1.98 -2.09 3.29; C6 0.25 -2.22 3.08; H7 0.40 -3.18 2.59; C8 1.28 -1.35 3.55; H9 2.35 -1.49 3.40; C10 0.67 -0.27 4.25; H11 1.19 0.55 4.73; C12 -2.11 0.12 1.51; O13 -3.24 0.51 1.97; C14 -0.54 1.87 2.50; O15 -0.94 2.88 2.95; C16 1.99 1.09 2.04; O17 2.63 1.77 2.78; Ta(s) 0.42 -0.46 -1.32; Al(s) 0.57 2.04 0.05; Al(s) 2.74 0.34 0.11; Al(s) -1.93 -1.28 -0.01; Al(s) -4.09 0.43 0.20"}}, "notes": ["Whatever has over nine atoms other than H is in a wider cell than the rest. Each energy is taken against its own cell's clean slab."], "run_times": ["a search for a fragment's poses with the learned potential PET-MAD (129 atoms): 1,250 s on 16 vCPUs (Intel Xeon).", "a search for a step's saddles with the learned potential PET-MAD (129 atoms): 2,126 s on 16 vCPUs (AMD EPYC).", "rev-vdW-DF2 search for a saddle and its ends in our DFT code, with the learned potential PET-MAD choosing the steps, 2 runs (129 atoms): 1,503 to 2,416 s each on 16 vCPUs (AMD EPYC, Intel Xeon).", "rev-vdW-DF2 relaxation of a slab in our DFT code (112 atoms): 74 s on 16 vCPUs (AMD EPYC).", "rev-vdW-DF2 single point on a slab in our DFT code, with a search for lower electronic states, 2 runs (112 atoms): 42 to 577 s each on 16 vCPUs (AMD EPYC).", "r²SCAN+rVV10 single point on a slab in our DFT code, with a search for lower electronic states, 2 runs (112 to 129 atoms): 257 to 269 s each on 16 vCPUs (AMD EPYC).", "optB88-vdW single point on a slab in our DFT code, with a search for lower electronic states, 2 runs (112 to 129 atoms): 103 to 193 s each on 16 vCPUs (AMD EPYC).", "RPBE single point on a slab in our DFT code, with a search for lower electronic states, 2 runs (112 to 129 atoms): 89 to 244 s each on 16 vCPUs (Intel Xeon).", "searches for saddles and their ends with a learned potential, and not DFT (129 atoms): 22 s on one shared H100.", "a run of our DFT code that needed more memory (129 atoms): 287 s on 16 vCPUs (AMD EPYC).", "rev-vdW-DF2 single point on a slab in our DFT code, with a search for lower electronic states (129 atoms): 665 s on 32 vCPUs (Intel Xeon).", "rev-vdW-DF2 force constants of an adsorbate by finite differences in our DFT code, 3 runs (129 atoms): 681 to 4,487 s each on 16 vCPUs (AMD EPYC, Intel Xeon)."]}